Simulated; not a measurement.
{"formula": "Ti4AuInN2", "space_group": "P-6m2", "property": "electron–phonon coupling and superconductivity", "method": {"name": "Harmonic phonons and their coupling to the electrons by linear response in r²SCAN, without spin–orbit coupling, and then the isotropic Eliashberg equations, with an assumed μ* of 0.13, the conventional value (arXiv:cond-mat/9604124), which we take at the phonons' root mean square energy", "program": "dft", "known_error": "In our tests on 39 superconductors it gave 0.3 to 5.5 times the measured transition temperature, and typically 1.3 times, on 20 its λ was typically 1.5 times the value inferred from experiment, and a few metals that hardly superconduct, or don't, got transitions of up to 12 K."}, "notes": ["The mesh of phonons stands for a supercell 12 Å wide. The electrons' smearing of 0.4 eV, with which the phonons were calculated, can hide a weak charge-density wave. For the sums over the Fermi surface, the phonons and their coupling were interpolated onto a much denser mesh.", "Spin fluctuations are left out, and if they are strong here they would lower the transition, or remove it. Spin–orbit coupling is left out, which may matter with Au.", "A transition temperature of zero means that none was found down to 0.1 K.", "Our own script gets the gap at 0 K, which is Δ and not 2Δ, from the isotropic transition by Mitrović's fit, the coherence length from that gap, and the penetration depth from λ and the plasma energy, as means over directions for a crystal without defects."], "caution": "Some of these results are doubtful; see the notes after them.", "values": {"electron_phonon_coupling_lambda": 0.38, "lambda_by_the_element_that_moves": {"Ti": 0.21, "Au": 0.08, "In": 0.03, "N": 0.06}, "three_lowest_branches_share_of_lambda_percent": 22, "most_strongly_coupled_share_of_the_zone_that_gives_half_of_lambda_percent": 45, "superconducting_temperature_K": 0.27, "superconducting_temperature_at_other_mu_star_K": {"0.10": 0.72, "0.16": 0}, "superconducting_temperature_anisotropic_K": 0.32, "superconducting_temperature_by_mcmillans_formula_K": 0.34, "superconducting_temperature_by_allen_and_dynes_formula_K": 0.35, "superconducting_gap_meV": 0.041, "london_penetration_depth_nm": 71, "coherence_length_nm": 1200, "sommerfeld_coefficient_with_phonon_enhancement_mJ_per_K2_per_mol_of_formula_units": 14, "states_of_both_spins_at_fermi_level_per_eV_per_atom": 0.53, "plasma_energy_eV": 3.3, "root_mean_square_fermi_speed_1e6_m_per_s": 0.33, "coupling_weighted_logarithmic_mean_phonon_energy_meV": 25, "coupling_weighted_root_mean_square_phonon_energy_meV": 36, "lambda_times_mean_square_phonon_energy_meV2": 490, "phonon_energy_below_which_half_of_lambda_lies_meV": 30, "highest_phonon_energy_meV": 73}, "structure": {"cell": {"a": 3.057, "c": 13.673}, "sites": [["Ti", "2g", 0, 0, 0.3251], ["Ti", "2h", "1/3", "2/3", 0.1627], ["Au", "1a", 0, 0, 0], ["In", "1d", "1/3", "2/3", 0.5], ["N", "2i", "2/3", "1/3", 0.244]], "relaxed_in": "r²SCAN", "starting_structure": "a calculated one from the Open Quantum Materials Database"}, "ground_state": {"method": "r²SCAN", "program": "dft", "energy_above_hull_meV_per_atom": 18, "magnetic_order": "none"}, "notes_on_the_results": {"notes": ["The anisotropic transition temperature is from equations that let the gap vary over the Fermi surface, and follow the density of states away from the Fermi level. At a quarter of that temperature, the middle 90% of the states at the Fermi level have gaps of 0.033 to 0.061 meV, a spread of 61% of their mean. With a transition under 1 K, that spread is unsure, and isn't among the values.", "With an eighth of the points on the mesh for the Fermi surface, λ comes out within 1%, and the transition within 0.1 K. The full mesh's density of states is within 3% of the converged one. The phonons' own mesh wasn't refined. At q = (0, 0, 0.5) and q = (0.5, 0, 0.5) in the reciprocal axes of the cell that is given, where a distortion would double the primitive cell, the phonons are merely interpolated, so an instability there could be missed."]}, "run_times": {"this_property": ["r²SCAN single point, 2 runs (8 atoms): 7 s (128 k-points) and 21 s (1,024 k-points) on 4 vCPUs (Intel Xeon).", "r²SCAN relaxation (8 atoms, 432 k-points, 3 steps): 17 s on 4 vCPUs (Intel Xeon).", "r²SCAN DFPT electron–phonon coupling with its ground state, Boltzmann resistivity and Eliashberg equations (8 atoms, 432 k-points, 16-point q-mesh, 8,192-point fine k- and q-mesh): 14 min on 60 vCPUs (Intel Xeon).", "Together these used 14 vCPU-hours."]}}